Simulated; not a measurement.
{"formula": "VCrMn2", "space_group": "P4/mmm", "property": "plasma frequency and Fermi velocity", "method": {"name": "r²SCAN", "program": "The DFT code and BoltzTraP2 26.3.1", "known_error": "In our tests on 28 metals, its plasma frequencies missed the measured ones by 13% in the median and were mostly too high, most of all in the magnets Fe and FeSn, at 1.7 and 2.6 times the measured."}, "notes": ["BoltzTraP2 interpolated the bands from 324 irreducible k-points. The sums over the Fermi surface are at 300 K, without spin–orbit coupling. The plasma frequency is Drude's, unscreened. All electrons are taken to have one mean free path λ, which isn't calculated. Correlations that make electrons heavier are left out.", "These are the figures of the magnetic order that is given, and can change much with that order.", "The remaining notes are on the crystal's structure and ground state.", "r²SCAN can give a metal moments that are too large, or that the real one lacks, and can choose the wrong order.", "r²SCAN's large moments on Mn made several metals' volumes over 5% too large in our tests."], "structure": {"cell": {"a": 3.024, "c": 6.053}, "sites": [["V", "1a", 0, 0, 0], ["Cr", "1b", 0, 0, 0.5], ["Mn", "2h", 0.5, 0.5, 0.2449]], "relaxed_in": "r²SCAN", "starting_structure": "a calculated one from the Alexandria database"}, "values": {"plasma_frequency_eV": 4.88, "rms_fermi_velocity_1e5_m_per_s": 6.12, "resistivity_times_mean_free_path_1e-16_ohm_m2": 13.3, "lowest_plasma_frequency_eV": 4.84, "highest_plasma_frequency_eV": 4.9, "resistivity_times_mean_free_path_along_best_axis_1e-16_ohm_m2": 13.0, "resistivity_times_mean_free_path_along_worst_axis_1e-16_ohm_m2": 13.9, "spin_polarisation_of_current_percent": 95}, "ground_state": {"method": "r²SCAN", "program": "dft", "energy_above_hull_meV_per_atom": 0, "magnetic_order": "ferrimagnetic"}, "notes_on_the_results": {"notes": ["The plasma frequency is 4.90 eV in the ab plane and 4.84 along c, with a root mean square of 4.88.", "The resistivity times λ is 13.0 × 10⁻¹⁶ Ω m² in the ab plane and 13.9 along c, with a harmonic mean of 13.3.", "The mean plasma frequency is 4.82 eV for the majority spin and 0.76 eV for the minority spin, which add in squares. In these sums the two spins have 0.29 and 0.04 states per eV and atom, with root-mean-square velocities of 6.47 and 2.69 × 10⁵ m/s. With one relaxation time, the current's spin polarisation is 95%, in favour of the majority spin."]}, "run_times": {"this_property": ["r²SCAN single point with band energies, 3 runs (4 atoms, 3,872 k-points, spin-polarised): from 13 s (bands at 135 k-points) to 15 s (bands at 320 k-points) on 16 vCPUs (Intel Xeon), summing to 42 s.", "BoltzTraP2, band interpolation and Boltzmann transport, 2 runs (4 atoms, 9 bands): 17 s (324 irreducible k-points) and 19 s (135 irreducible k-points) on 4 vCPUs (AMD EPYC).", "Together these used 14 vCPU-minutes."]}}